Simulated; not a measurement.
{"formula": "CaPd9Sn2", "space_group": "P4/mmm", "property": "orbital make-up of the electronic states", "method": {"name": "r²SCAN, with Löwdin's projections of the states", "program": "our DFT code", "known_error": "In our tests on 61 crystals, our DFT code and VASP agreed within 0.05 eV on a centre and 1 point on a share nine times in ten, but another choice of orbitals often changes a share by 10 to 60% of itself, and typically moves a centre by 0.1 eV, or by 0.3 for an early metal's d and 0.7 for a metal's p."}, "notes": ["Our DFT code projects the states on free atoms' orbitals, made orthogonal by Löwdin's method, and our own script averages over energy, so counts and shares are approximate.", "A shell's centre is the mean energy of the middle 80% of its filled states, over all its element's atoms, and its marks are the means around their 10% and 90% points. Its count includes its share of the bonds, so a formally empty shell has one too.", "Energies are from the Fermi level, and states are counted down to −12 eV, or −17 for Sn 5s and Sn 5p. A shell may have gaps between its marks, so its centre is a mean and needn't be a level. Weight in a distant band can pull a mark far out, and the centre too.", "Densities of states are of both spins, and are converged to about 5%, except beside narrow peaks and in dips. Those at the Fermi level are averaged over about 0.1 eV, so beside a steep edge they take in its tail.", "The rest of the states lies in shells that aren't named, such as most elements' outer s, or in no orbital, as between the atoms. Most metals' empty p shells aren't projected on, so their neighbours' counts and shares take in part of that weight.", "The empty d shell of Ca is projected on for the shares, and not for the counts.", "The d shell of Ca is wide enough to take in part of the neighbours' states, so its weight at the Fermi level can be too high.", "These states are calculated without spin–orbit coupling, which would split Sn 5p."], "values": {"filled_shells": {"Pd 4d": {"electrons_per_atom": 9.4, "centre_eV": -2.5, "lower_mark_eV": -4.3, "upper_mark_eV": -0.8}, "Sn 5s": {"electrons_per_atom": 1.4, "centre_eV": -7.4, "lower_mark_eV": -9.4, "upper_mark_eV": -0.7}, "Sn 5p": {"electrons_per_atom": 2.3, "centre_eV": -4.25, "lower_mark_eV": -5.6, "upper_mark_eV": -1.5}}, "states_at_the_fermi_level_per_eV_per_atom": 0.46, "mean_states_per_eV_per_atom_in_ranges_from_the_fermi_level": {"−1.5 to 0 eV": 1.27, "−0.3 to 0 eV": 0.76, "0 to 0.3 eV": 0.24, "0 to 1.5 eV": 0.28}, "shares_at_the_fermi_level_percent": {"Pd 4d": 74, "Sn 5p": 6, "Ca 3d": 3, "Sn 5s": 3, "the rest": 14}, "states_at_the_fermi_level_per_eV_per_atom_of_its_element": {"Ca 3d": 0.19, "Pd 4d": 0.46, "Sn 5s": 0.075, "Sn 5p": 0.16}}, "structure": {"cell": {"a": 4.05, "c": 11.997}, "sites": [["Ca", "1a", 0, 0, 0], ["Pd", "1c", 0.5, 0.5, 0], ["Pd", "2e", 0, 0.5, 0.5], ["Pd", "2h", 0.5, 0.5, 0.337], ["Pd", "4i", 0, 0.5, 0.1763], ["Sn", "2g", 0, 0, 0.3351]], "relaxed_in": "r²SCAN", "starting_structure": "a calculated one from the Alexandria database"}, "ground_state": {"method": "r²SCAN", "program": "our DFT code", "energy_above_hull_meV_per_atom": 21, "magnetic_order": "none"}, "notes_on_the_results": {"notes": ["Within 1.5 eV of the Fermi level the density of states, per eV and atom and averaged over about 0.1 eV, is highest (2.27) at the lower end of that range. Within 1.5 eV of the Fermi level it is lowest (0.17) at +0.30 eV."]}, "run_times": {"this_property": ["Our DFT code, r²SCAN single point with density of states, 2 runs (12 atoms, 243 k-points, 1,536-point k-mesh for the density of states): 24 to 26 s each on 16 vCPUs (AMD EPYC).", "Of these, the runs added for the analysis of the shells (methods run: r²SCAN) used 6.9 vCPU-minutes.", "Of these, the runs added for the analysis of the Fermi level (methods run: r²SCAN) used 6.4 vCPU-minutes.", "A calculation may also rest on runs that weren't added for it."]}}